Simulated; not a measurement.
{"formula": "Fr2LiSbBr6", "space_group": "Fm-3m", "property": "Mössbauer parameters", "of": {"nucleus": "121Sb"}, "method": {"name": "r²SCAN+rVV10", "program": "dft", "known_error": "In our tests its isomer shifts missed 16 measured ones by 0.5 mm/s on average, and its quadrupole couplings missed 83 measured ones of various elements, three of them Sb's, by 10% in the median."}, "notes": ["The parameters are for atoms at rest. Velocities are for the γ ray of 37.13 keV.", "The isomer shift is against InSb, from the density at the nucleus by a straight line that is fitted to the measured shifts of 16 sites. In our tests that line put InSb itself at +0.47 mm/s, and not at zero. How well it ranks similar crystals hasn't been tested.", "The values leave out spin–orbit coupling.", "The remaining notes are on the crystal's structure and ground state.", "Nearly all the compounds of Fr from which the hull is built are copies of like elements' compounds, so a missing competing phase is likelier than usual.", "The gap of a halide in r²SCAN+rVV10 is typically 25 to 35% too narrow, by our tests."], "structure": {"cell": {"a": 11.047}, "sites": [["Fr", "8c", 0.25, 0.25, 0.25], ["Li", "4a", 0, 0, 0], ["Sb", "4b", 0.5, 0.5, 0.5], ["Br", "24e", 0.2471, 0, 0]], "relaxed_in": "r²SCAN+rVV10", "starting_structure": "a guess, made by putting other elements into another crystal's structure, with its cell estimated from like compounds, by learned potentials and a fit to DFT's volumes"}, "values": {"sites": {"Sb": {"isomer_shift_mm_per_s": -9.81, "quadrupole_coupling_mm_per_s": 0}}}, "ground_state": {"method": "r²SCAN+rVV10", "program": "dft", "energy_above_hull_meV_per_atom": 8, "magnetic_order": "none"}, "notes_on_the_results": {"notes": ["By Löwdin's projections, Sb's valence shell holds 1.96 s and 2.09 p electrons. These counts move charge from anions to cations, so they compare only between sites with like neighbours, and to about 0.03 electron. In a few test crystals an s electron was worth about −19 mm/s of shift, and a p electron +1."]}, "run_times": {"this_property": ["r²SCAN+rVV10 single point with electric field gradients (10 atoms, 5×5×5 k-mesh): 31 s on 4 vCPUs (Intel Xeon).", "r²SCAN+rVV10 single point (10 atoms, 5×5×5 k-mesh): 41 s on 4 vCPUs (Intel Xeon).", "Together these used 4.8 vCPU-minutes."]}}